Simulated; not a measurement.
{"formula": "Co4CuGa11", "space_group": "P2/m", "property": "electric field gradients and quadrupole couplings", "method": {"name": "r²SCAN", "program": "dft", "known_error": "In our tests on 74 crystals, none a known magnet or with a U, 83 quadrupole couplings lay typically 10% from the measured ones, but small ones can be far off, and in four salts with nearly degenerate d orbitals Fe's Mössbauer splittings were mostly 1.6 to 3 times too large."}, "notes": ["The gradients are for atoms at rest. Vzz is the tensor's principal value of largest size. A coupling is the size of eQVzz/h, for the isotope's tabulated quadrupole moment Q (Stone, IAEA, INDC(NDS)-0833, 2021). A site's number counts its element's sites in the structure's order.", "The gradients are those of the magnetic state, whose order, uneven filling of the orbitals or slight distortion can give a site a gradient or an asymmetry that the structure's symmetry forbids. Where it makes a site's atoms differ, the largest is given. An NQR line leaves out the hyperfine field of that order, which would split it.", "The remaining notes are on the crystal's structure and ground state.", "r²SCAN puts the magnetic metals Cr, Fe and Co too low in energy beside many of their compounds, so one that has been made can seem unstable, most of all where that element is among its competing phases."], "caution": "Some of these results are doubtful; see the notes after them.", "values": {"sites": {"Co1": {"Vzz_1e21_V_per_m2": 1.53, "asymmetry": 0.28, "isotope": "59Co", "quadrupole_coupling_size_MHz": 15.5, "highest_NQR_line_MHz": 3.3}, "Co2": {"Vzz_1e21_V_per_m2": 0.18, "asymmetry": 0.58, "isotope": "59Co", "quadrupole_coupling_size_MHz": 1.84, "highest_NQR_line_MHz": 0.38}, "Cu": {"Vzz_1e21_V_per_m2": -8.43, "asymmetry": 0.07, "Vzz_axis": "towards a neighbouring Co", "isotope": "63Cu", "quadrupole_coupling_size_MHz": 44.9, "highest_NQR_line_MHz": 22.4}, "Ga1": {"Vzz_1e21_V_per_m2": -17.0, "asymmetry": 0.2, "isotope": "69Ga", "quadrupole_coupling_size_MHz": 70.4, "highest_NQR_line_MHz": 35.4}, "Ga2": {"Vzz_1e21_V_per_m2": -20.8, "asymmetry": 0.09, "isotope": "69Ga", "quadrupole_coupling_size_MHz": 85.9, "highest_NQR_line_MHz": 43.0}, "Ga3": {"Vzz_1e21_V_per_m2": -19.7, "asymmetry": 0.08, "isotope": "69Ga", "quadrupole_coupling_size_MHz": 81.5, "highest_NQR_line_MHz": 40.8}, "Ga4": {"Vzz_1e21_V_per_m2": -13.2, "asymmetry": 0.96, "isotope": "69Ga", "quadrupole_coupling_size_MHz": 54.6, "highest_NQR_line_MHz": 31.2}, "Ga5": {"Vzz_1e21_V_per_m2": -13.9, "asymmetry": 0.68, "isotope": "69Ga", "quadrupole_coupling_size_MHz": 57.3, "highest_NQR_line_MHz": 30.8}}}, "structure": {"cell": {"a": 6.174, "b": 6.28, "c": 6.24, "beta": 90.72}, "sites": [["Co", "2m", 0.1623, 0, 0.6399], ["Co", "2n", 0.3472, 0.5, 0.1555], ["Cu", "1a", 0, 0, 0], ["Ga", "1b", 0, 0.5, 0], ["Ga", "1g", 0.5, 0, 0.5], ["Ga", "1h", 0.5, 0.5, 0.5], ["Ga", "4o", 0.146, 0.2304, 0.3271], ["Ga", "4o", 0.3381, 0.2525, 0.853]], "relaxed_in": "r²SCAN", "starting_structure": "a guess, made by putting other elements into another crystal's structure, and relaxing or resizing it with learned potentials"}, "ground_state": {"method": "r²SCAN", "program": "dft", "energy_above_hull_meV_per_atom": 13, "magnetic_order": "ferromagnetic"}, "notes_on_the_results": {"notes": ["By Löwdin's projections, Cu's d orbitals hold 9.73 electrons, and dxy + dx²−y² − (dxz + dyz)/2 − dz² is +0.03, with z along the axis of Vzz. These counts move charge from anions to cations, so they compare only between sites with like neighbours, and to about 0.03 electron. A positive imbalance makes Vzz more positive, but uneven p orbitals, which aren't counted, often outweigh it.", "At Co1, Co2, Ga1, Ga2, Ga3, Ga4 and Ga5, a coarser mesh of k-points may change the gradient by up to a quarter, or by 0.04 × 10²¹ V/m² where it is small.", "Where the asymmetry is near 1, Vzz's sign and axis say little.", "The remaining notes are on the crystal's structure and ground state.", "DFT often gives a metal weak moments that the real one lacks, so this one's may not be real."]}, "run_times": {"this_property": ["r²SCAN single point with electric field gradients, 2 runs (16 atoms, spin-polarised): 70 s (360 k-points) and 2.6 min (770 k-points) on 16 vCPUs (AMD EPYC).", "r²SCAN single point (16 atoms, 384 k-points, spin-polarised): 86 s on 16 vCPUs (AMD EPYC).", "Together these used 83 vCPU-minutes."]}}